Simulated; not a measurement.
{"formula": "LaZr4Zn5", "space_group": "P4/mmm", "property": "magnetic moments under pressure", "method": {"name": "r²SCAN, from cells of slightly less and more volume with the shape and atoms relaxed, at 0 K", "program": "dft", "known_error": "In our tests of r²SCAN on three strongly magnetic metals, the net moment's fall with pressure was within 12% of the measured one in two of them, but three times too small in YFe₂, and in 29 crystals whose d ln m/d ln V was 1 or more, another meta-GGA found no magnetic order in half, and typically differed by a factor of two in the rest."}, "caution": "The crystal's structure or ground state is in some doubt; see the notes after the results.", "values": {"log_moment_slope_with_log_volume": null, "hydrostatic_bulk_modulus_GPa": 95.0}, "structure": {"cell": {"a": 3.379, "c": 17.258}, "sites": [["La", "1a", 0, 0, 0], ["Zr", "2g", 0, 0, 0.2154], ["Zr", "2g", 0, 0, 0.4053], ["Zn", "1d", 0.5, 0.5, 0.5], ["Zn", "2h", 0.5, 0.5, 0.1278], ["Zn", "2h", 0.5, 0.5, 0.3109]], "relaxed_in": "r²SCAN", "starting_structure": "a calculated one from the Alexandria database"}, "ground_state": {"method": "r²SCAN", "program": "dft", "energy_above_hull_meV_per_atom": 28, "magnetic_order": "ferromagnetic", "kind_of_order_is_decided_in_this_method": false}, "notes_on_the_results": {"notes": ["With 2% less and more volume (steps of 0.02 in ln V), and the shape and atoms relaxed, in the same magnetic order, the pressure changes by +1.98 and −1.82 GPa, which is a bulk modulus of 95.0 GPa. Each 1% of volume changes a by 0.35% and c by 0.30%.", "The moments are too weak for a slope, at 0.019 μB per atom. From the squeezed cell to the stretched one, the integral of the spin density's size is 0.017, 0.019 and 0.021 μB per atom.", "The remaining notes are on the crystal's structure and ground state.", "The magnetic order is undecided, since the lowest states are too close to rank with confidence. DFT often gives a metal weak moments that the real one lacks, so this one's may not be real."]}, "run_times": {"this_property": ["r²SCAN relaxation in a fixed cell, 5 runs (10 atoms, 484 k-points, spin-polarised): from 36 s (1 step) to 62 s (3 steps) on 16 vCPUs (Intel Xeon), summing to 4.2 min."]}}